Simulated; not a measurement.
{"formula": "Zn3WN4", "space_group": "Pmn2_1", "property": "barrier to an ion's migration", "of": {"ion": "Zn", "charge": 2, "mechanism": "vacancy", "path": "the easiest that leads in all three directions"}, "method": {"name": "r²SCAN in a supercell, on paths from nudged elastic bands in the learned potential PET-MAD", "program": "The DFT code, with UPET 0.3.1 and ASE 3.30 for the paths", "known_error": "For doubly charged ions in crystals without moments we have compared only four barriers with measurements, which plain r²SCAN missed by 0.1 to 0.3 eV, three of them too low."}, "notes": ["The barrier is the least energy, above the lowest form of one isolated vacancy, at which the hops that were found join into one network in three directions. The energy to make the vacancy, its binding to other defects, and zero-point motion are left out.", "The supercell has 64 atoms and repeats every 10.1 Å, with the crystal's lattice held. The vacancy is made by removing Zn²⁺, against a uniform background charge, so no polaron goes with it.", "The potential's own figures and the size corrections come from structures that the learned potential PET-MAD relaxed and DFT didn't. The potential was trained on r²SCAN, and has no notion of charge.", "Each energy has its own size correction, for the strain between the defect and its periodic copies, which the potential finds in a cell of 256 atoms. By a sum over point charges, the charge's interaction with its copies makes the barrier too high by about 0.8 eV divided by the static permittivity, which wasn't calculated.", "An element's sites are numbered in the order in which the structure lists them.", "The search follows a limited number of forms and hops, and can miss a lower path.", "Fixed settings of the search for hops, unless a run says otherwise: BFGS relaxes the defect's forms to 0.015 eV/Å or for 150 steps, whichever comes first. Each hop is first relaxed halfway along, in up to 5 of the roomiest ways past the atoms in between. Only hops that may bear on a barrier, and a few more, get a band, by one of those ways. Another way gets one only if its middle lies below that band's top, so a lower way can be missed. A band starts with 5 to 9 images between its ends, and has springs of 1 eV/Å² and the improved tangent. FIRE moves it to 0.3 eV/Å or for 25 steps, and then, with its top image climbing and looser limits for the others, to 0.04 eV/Å or for 80 steps. A band that passes a resting place is split there. A top image that hasn't settled is then moved on its own, by BFGS. A hop is given up if its ends relax to other places, if over 0.12 eV/Å is left on its top image, or if an atom jumps over 2.2 Å between images. In a larger cell BFGS relaxes each form and saddle to 0.01 eV/Å or for 110 steps, with a saddle kept from moving along its unstable mode, or along its band if none is found. It counts as lost there if its fastest atom's distance to one of its 4 nearest neighbours changes by over 0.3 Å. Any band still running 120 minutes into the search is stopped, and so is any relaxation at 180 minutes.", "Fixed settings of the denser bands in PET-MAD: up to 12 hops that still have no saddle, and may decide the easiest path or the barrier that was asked for, get such bands from two starts, and keep the lower. Those have 7 to 35 images between their ends, whatever number the run has set, and springs of 5 eV/Å². FIRE moves them whole for up to 250 steps, and only then do their top images climb, by BFGS. They are given up 220 minutes into the search, and in this potential the search's other two limits on time are 180 minutes longer than usual.", "Fixed settings of DFT's correction of a hop: it takes up to 10 quasi-Newton steps, which start from the potential's force constants and move no atom over 0.2 Å. They end once the next is predicted to change the energy by under 0.02 eV, or 0.06 after the last that is allowed, and that change is added. A saddle whose first forces reach 0.15 eV/Å (rms) is also tested by a step off it, if any step is left.", "The values leave out spin–orbit coupling.", "The remaining notes are on the crystal's structure and ground state.", "The gap in r²SCAN is typically 20 to 30% too narrow, by our tests."], "structure": {"cell": {"a": 6.514, "b": 5.634, "c": 5.309}, "sites": [["Zn", "2a", 0, 0.1676, 0], ["Zn", "4b", 0.2487, 0.3324, 0.4993], ["W", "2a", 0, 0.83, 0.5], ["N", "2a", 0, 0.1433, 0.6163], ["N", "2a", 0, 0.8292, 0.1498], ["N", "4b", 0.2366, 0.6735, 0.6159]], "relaxed_in": "r²SCAN", "starting_structure": "a calculated one from the Materials Project"}, "values": {"barrier_in_all_three_directions_eV": 1.36, "hops_calculated_in_DFT": [{"between": "Zn1 and Zn2", "length_Å": 3.25, "saddle_above_the_lowest_form_eV": 1.14}, {"between": "Zn2 and Zn2", "length_Å": 3.26, "saddle_above_the_lowest_form_eV": 1.32}, {"between": "Zn1 and Zn2", "length_Å": 3.26, "direction": "along ⟨120⟩", "saddle_above_the_lowest_form_eV": 1.36}], "energy_above_the_lowest_form_eV": {"Zn1": 0.0, "Zn2": 0.13}, "neighbours_of_the_moving_ion": {"at_the_limiting_saddle": "1 N at 1.88 Å, 4 more N at 2.32 to 2.40 Å and 2 W at 2.65 to 2.77 Å", "nearest_other_atom_there": "N at 3.01 Å", "nearest_N_there_had_they_not_moved": "1.68 Å", "nearest_N_when_it_is_on_its_lattice_site": "4 at 2.03 Å"}, "size_correction_in_the_barrier_eV": -0.08, "by_the_learned_potential_alone": {"barrier_in_all_three_directions_eV": 1.3, "energies_along_the_limiting_hop_without_size_correction_eV": [0.0, 0.43, 1.02, 1.39, 1.03, 0.48, 0.08], "limiting_hop_bows_by_Å": 0.4}}, "ground_state": {"method": "r²SCAN", "program": "dft", "energy_above_hull_meV_per_atom": 0, "magnetic_order": "none"}, "notes_on_the_results": {"notes": ["As the potential relaxes it, without DFT, the vacancy is lowest at Zn1. It is 0.08 eV higher at Zn2.", "For the lowest vacancy and the other form, DFT's energy is that of a structure which the potential relaxed and DFT didn't, since DFT's forces on it were already small.", "On the potential's vacancy and saddle, r²SCAN found forces of 0.09 eV/Å (rms). Relaxing the saddle in r²SCAN moved atoms by up to 0.03 Å. That took 1 step for the saddle.", "Of 11 candidate hops, the potential has a finished band for 7. With no correction for the cell's size, it has the limiting hop's top at 1.39 eV. The lowest hops that this calculation left to the potential are one from Zn1 to Zn2, of 3.24 Å, with its top at 1.14 eV; one from Zn2 to Zn2, of 3.27 Å along a, at 1.34 eV; one from Zn1 to Zn2, of 3.26 Å along ⟨120⟩, at 1.34 eV. Those with no finished band include one from Zn2 to Zn2, of 4.61 Å, whose roughly relaxed middle lies at 3.04 eV.", "The easiest path, which crosses the crystal along c, takes 1.21 eV, by a calculation that rests partly on structures which only the potential relaxed.", "In the supercell the potential has 1.14 eV for the saddle that limits its own easiest path, and on the same structures, with no atom moved, a second potential, PET-OMat, has 1.16 eV."]}, "run_times": {"this_property": ["The learned potential PET-MAD, relaxations and nudged elastic bands for a vacancy's hops, then single points of the smaller cell in PET-OMat (63 atoms, at least 7 paths, minima and saddles relaxed again with 255 atoms): 5.0 min on 16 vCPUs (Intel Xeon).", "The learned potential PET-MAD, finite-difference Hessian to precondition DFT's steps, 5 runs (63 atoms): 33 to 70 s each on 4 vCPUs, summing to 4.1 min.", "r²SCAN single point, 8 runs (63 atoms, 1 k-point, charged cell): 15 to 22 s each on 4 vCPUs (Intel Xeon), summing to 2.4 min.", "Together these used 1.8 vCPU-hours."]}}